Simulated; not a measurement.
{"formula": "RbBaAs", "space_group": "Pnma", "property": "effective masses", "method": {"name": "r²SCAN+rVV10 without spin–orbit coupling or phonons, as the bare bands' conductivity masses, averaged over each edge's carriers at 300 K", "program": "The DFT code and BoltzTraP2 26.3.1", "known_error": "In our tests against HSE06 with spin–orbit coupling, r²SCAN's mean masses were 8% off for the electrons of 12 semiconductors and 13% off for the holes of nine, which were mostly too light."}, "notes": ["A carrier's mass is the harmonic mean over directions.", "The distance to the next band is the least at one k-point, among the states within 0.1 eV of the edge.", "The remaining notes are on the crystal's structure and ground state.", "The gap in r²SCAN+rVV10 is typically 20 to 30% too narrow, by our tests."], "values": {"electron_mass_mₑ": 0.25, "electron_masses_by_direction_mₑ": {"along a": 0.19, "along b": 0.29, "along c": 0.31}, "electron_density_of_states_mass_mₑ": 0.25, "effective_density_of_conduction_states_at_300_K_per_cm3": 3.2e+18, "conduction_bottom_at": "Γ", "distance_to_the_next_conduction_band_eV": 0.54, "hole_mass_mₑ": 1.3, "hole_masses_by_direction_mₑ": {"along b": 0.84, "along c": 1.3, "along a": 2.6}, "hole_density_of_states_mass_mₑ": 1.6, "effective_density_of_valence_states_at_300_K_per_cm3": 4.9e+19, "valence_top_at": "Γ", "distance_to_the_next_valence_band_eV": 0.0}, "structure": {"cell": {"a": 8.711, "b": 5.491, "c": 9.574}, "sites": [["Rb", "4c", 0.0101, 0.25, 0.1807], ["Ba", "4c", 0.1608, 0.25, 0.5881], ["As", "4c", 0.2851, 0.25, 0.9076]], "relaxed_in": "r²SCAN+rVV10", "starting_structure": "a calculated one from the Open Quantum Materials Database"}, "ground_state": {"method": "r²SCAN+rVV10", "program": "dft", "energy_above_hull_meV_per_atom": 0, "magnetic_order": "none"}, "run_times": {"this_property": ["r²SCAN+rVV10 single point with band energies, 6 runs (12 atoms, 24 k-points): from 7 s (bands at 35 k-points) to 24 s (bands at 320 k-points) on 16 vCPUs (Intel Xeon), summing to 85 s.", "BoltzTraP2, band interpolation and Boltzmann transport (12 atoms, 9 bands, 425 irreducible k-points): 10 s on 4 vCPUs (AMD EPYC).", "Together these used 23 vCPU-minutes."]}}